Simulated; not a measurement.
{"formula": "KPbPS4", "space_group": "Pnma", "property": "band gap", "method": {"name": "HSE06, without phonons or spin–orbit coupling, but for the values that name the coupling", "program": "dft", "known_error": "In our tests on 56 compounds of Tl, Pb or Bi, HSE06 without spin–orbit coupling missed the measured gap by 0.5 eV on average, and was usually too wide."}, "notes": ["HSE06's band edges were sought on its k-mesh, at points where the ground state's bands lie at or near their edges, and where its own levels pointed to a narrower gap. So a place that symmetry doesn't fix is usually taken from those bands, and is only rough.", "The change that spin–orbit coupling makes to the gap is from HSE06 made self-consistent with it.", "In our tests on 16 gaps under 4 eV, HSE06 with the coupling was 0.2 eV narrower than measured on average, and it can be 1 eV narrower in an ionic crystal.", "Coordinates of k are in the reciprocal axes of the conventional cell."], "values": {"band_gap_eV": 3.23, "gap_type": "indirect", "valence_top_at": "near k = (0, 0.33, 0.33)", "conduction_bottom_at": "zone-boundary point k = (0, 0, 0.5)", "least_direct_gap_eV": 3.29, "least_direct_gap_at": "zone-boundary point k = (0, 0, 0.5)", "band_gap_with_spin_orbit_eV": 3.02, "least_direct_gap_with_spin_orbit_eV": 3.08}, "structure": {"cell": {"a": 16.575, "b": 6.608, "c": 6.529}, "sites": [["K", "4c", 0.2113, 0.25, -0.0198], ["Pb", "4c", 0.4779, 0.25, 0.7836], ["P", "4c", 0.4024, 0.25, 0.28], ["S", "4c", 0.0235, 0.25, 0.1483], ["S", "4c", 0.3309, 0.25, 0.5333], ["S", "8d", 0.1221, 0.5026, 0.6031]], "relaxed_in": "r²SCAN+rVV10", "starting_structure": "a measured one from the Crystallography Open Database"}, "ground_state": {"method": "r²SCAN+rVV10", "program": "dft", "energy_above_hull_meV_per_atom": 0, "band_gap_eV": 2.69, "band_gap_with_spin_orbit_eV": 2.51, "magnetic_order": "none"}, "run_times": {"this_property": ["HSE06 single point with band energies (28 atoms, 18 k-points, bands at 6 k-points): 44 s on 32 vCPUs (AMD EPYC).", "HSE06 single point with band energies (28 atoms, 9 k-points, bands at 2 k-points): 31 s on 16 vCPUs (AMD EPYC).", "HSE06+SOC single point with band energies (28 atoms, 9 k-points, bands at 2 k-points): 4.7 min on 16 vCPUs (AMD EPYC).", "Together these used 1.8 vCPU-hours."]}}